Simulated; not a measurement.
{"formula": "CoSbP", "space_group": "P2_1/c", "property": "Seebeck coefficient against doping and temperature", "of": {"carriers": "electrons"}, "method": {"name": "Boltzmann equation at a constant relaxation time, on r²SCAN's bands with spin–orbit coupling", "program": "The DFT code and BoltzTraP2 26.3.1", "known_error": "In our tests on 18 doped crystals with gaps under 1 eV in r²SCAN, it missed 76 measured coefficients by 24 μV/K in the median, and nine in ten by under 100."}, "notes": ["BoltzTraP2 interpolated the bands from 585 k-points that symmetry leaves distinct, and misses further points near the edges by about 2 meV.", "The undoped values hang on the gap, and the coefficient above all on the assumption that electrons and holes have the same relaxation time.", "Each mass is that of one parabolic band with as many electrons and the same conductivity or Seebeck coefficient. Those are of the electrons alone, and count the undoped crystal's own among them.", "The values without an axis are for grains of all orientations side by side. In so low a symmetry the axes are the conductivity's principal ones, which are found anew at each doping and temperature.", "While one sign of carrier conducts, the coefficient depends on how the relaxation time changes with energy, and not on its length. The second set of values has scattering in proportion to the density of states, which in doped crystals missed measurements by more, nearly always falling short, and sometimes had the wrong sign.", "Doping only moves the Fermi level in the static crystal's bands, which is crude at 10²¹ per cm³. Phonon drag and polarons are left out, and whether the crystal can be so doped or so heated isn't calculated.", "The remaining notes are on the crystal's structure and ground state.", "r²SCAN puts the magnetic metals Cr, Fe and Co too low in energy beside many of their compounds, so one that has been made can seem unstable, most of all where that element is among its competing phases."], "caution": "Some of these results are doubtful; see the notes after them.", "structure": {"cell": {"a": 6.02, "b": 5.94, "c": 6.021, "beta": 114.91}, "sites": [["Co", "4e", 0.2014, 0.0183, 0.2026], ["Sb", "4e", 0.3442, 0.6271, 0.1401], ["P", "4e", 0.1443, 0.1419, 0.8342]], "relaxed_in": "r²SCAN", "starting_structure": "a calculated one from the Alexandria database"}, "values": {"net_doping_per_cm3": [1e+18, 1e+19, 1e+20, 1e+21], "seebeck_coefficient_microvolt_per_K": {"300 K": [-159, -343, -178, -96], "600 K": [87, -15, -278, -155], "900 K": [58, 38, -146, -189]}, "seebeck_coefficient_with_scattering_by_density_of_states_microvolt_per_K": {"300 K": [71, -265, -106, -29], "600 K": [196, 162, -121, -75], "900 K": [148, 145, 74, -100]}, "seebeck_coefficient_by_axis_microvolt_per_K": {"best conducting": {"300 K": [-185, -335, -165, -94], "600 K": [127, 23, -265, -154], "900 K": [117, 99, -136, -190]}, "second": {"300 K": [-329, -356, -189, -96], "600 K": [193, -243, -299, -149], "900 K": [138, 123, -216, -179]}, "third": {"300 K": [150, -366, -225, -103], "600 K": [-173, 118, -285, -168], "900 K": [-169, -186, -66, -204]}}, "conductivity_over_relaxation_time_1e18_per_ohm_m_s": {"300 K": [0.056, 0.3, 2.9, 27], "600 K": [1.2, 1.1, 3.0, 27], "900 K": [4.4, 4.3, 4.7, 26]}, "conductivity_over_relaxation_time_by_axis_1e18_per_ohm_m_s": {"best conducting": {"300 K": [0.11, 0.6, 5.7, 46], "600 K": [2.0, 1.8, 5.0, 44], "900 K": [6.9, 6.7, 6.8, 42]}, "second": {"300 K": [0.035, 0.22, 2.2, 21], "600 K": [0.89, 0.75, 2.6, 22], "900 K": [3.4, 3.3, 4.4, 22]}, "third": {"300 K": [0.028, 0.086, 0.95, 14], "600 K": [0.67, 0.75, 1.3, 14], "900 K": [3.0, 3.1, 2.9, 14]}}, "undoped_seebeck_coefficient_microvolt_per_K": {"300 K": 189, "600 K": 98, "900 K": 60}, "undoped_seebeck_coefficient_with_scattering_by_density_of_states_microvolt_per_K": {"300 K": 310, "600 K": 198, "900 K": 148}, "undoped_seebeck_coefficient_by_axis_microvolt_per_K": {"best conducting": {"300 K": 181, "600 K": 137, "900 K": 118}, "second": {"300 K": 385, "600 K": 199, "900 K": 139}, "third": {"300 K": -111, "600 K": -163, "900 K": -167}}, "undoped_conductivity_over_relaxation_time_1e18_per_ohm_m_s": {"300 K": 0.058, "600 K": 1.2, "900 K": 4.4}, "undoped_conductivity_over_relaxation_time_by_axis_1e18_per_ohm_m_s": {"best conducting": {"300 K": 0.11, "600 K": 2.0, "900 K": 7.0}, "second": {"300 K": 0.043, "600 K": 0.91, "900 K": 3.4}, "third": {"300 K": 0.026, "600 K": 0.66, "900 K": 3.0}}, "undoped_carriers_of_each_sign_per_cm3": {"300 K": 5.7e+17, "600 K": 1.3e+19, "900 K": 5.5e+19}, "fermi_level_above_the_conduction_band_bottom_eV": {"300 K": [-0.09, -0.04, 0.04, 0.18], "600 K": [-0.13, -0.11, -0.01, 0.15], "900 K": [-0.15, -0.14, -0.08, 0.12]}, "conductivity_mass_in_electron_masses": {"300 K": [0.95, 0.95, 0.96, 1.0], "600 K": [0.99, 0.99, 1.0, 1.0], "900 K": [1.1, 1.1, 1.1, 1.1]}, "seebeck_mass_in_electron_masses": {"300 K": [1.5, 1.5, 1.7, 3.4], "600 K": [2.4, 2.4, 2.5, 3.2], "900 K": [2.8, 2.8, 2.8, 3.0]}, "highest_power_factor_over_relaxation_time_1e10_W_per_m_K2_s": {"300 K": 25, "600 K": 65, "900 K": 93}, "doping_at_that_power_factor_per_cm3": {"300 K": 1e+21, "600 K": 1e+21, "900 K": 1e+21}, "seebeck_coefficient_at_that_power_factor_microvolt_per_K": {"300 K": -96, "600 K": -155, "900 K": -189}, "with_a_coefficient_of_at_least_100_microvolt_per_K": {"highest_power_factor_over_relaxation_time_1e10_W_per_m_K2_s": {"300 K": 24}, "doping_at_that_power_factor_per_cm3": {"300 K": 9e+20}, "seebeck_coefficient_at_that_power_factor_microvolt_per_K": {"300 K": -100}}, "gap_of_these_bands_eV": 0.2}, "ground_state": {"method": "r²SCAN", "program": "dft", "energy_above_hull_meV_per_atom": 34, "magnetic_order": "none"}, "notes_on_the_results": {"notes": ["The undoped crystal's own electrons and holes change the coefficient by 10 μV/K or more up to 10¹⁸ per cm³ at 300 K, up to 10²⁰ at 600 K and up to 10²⁰ at 900 K, and the second set's often at heavier doping and lower temperature too. Those values, of which some even have their sign reversed, hang on the gap, and on giving electrons and holes the same relaxation time. r²SCAN usually makes a gap too narrow. HSE06 gives these bands a gap of 0.28 eV.", "The bands have a gap of 0.20 eV, against a gap of 0.19 eV without spin–orbit coupling.", "Within 0.3 eV of their bottom, the conduction bands have minima at the zone-boundary point k = (0.5, 0, 0) (one valley), at the zone-boundary point k = (0.5, 0.5, −0.5) (one valley, 0.07 eV higher), at the zone-boundary point k = (0.5, 0.5, −0.5) (one valley, 0.11 eV higher) and at a point near k = (0.25, 0.5, 0.21) (2 valleys, 0.22 eV higher). Here k is in the reciprocal axes of the conventional cell. Valleys with a barrier of under 15 meV between them count as one.", "The highest power factor is sought among the dopings of 10¹⁷ to 10²¹ per cm³ that give the coefficient the carriers' own sign, and leave the Fermi level within 0.5 eV of the gap. At 300, 600 and 900 K it is still rising at one of those limits. At 300 K its coefficient is under 100 μV/K in size, so the carriers' own conduction of heat would leave a poor thermoelectric.", "The remaining notes are on the crystal's structure and ground state.", "In r²SCAN, a gap as narrow as this crystal's is often half the real one, or less."]}, "run_times": {"this_property": ["r²SCAN+SOC single point with band energies, 5 runs (12 atoms, 90 k-points): from 18 s (bands at 65 k-points) to 71 s (bands at 148 k-points) on 16 vCPUs, summing to 3.5 min.", "BoltzTraP2, band interpolation and Boltzmann transport (12 atoms, 11 bands, 585 irreducible k-points): 7 s on 4 vCPUs (AMD EPYC).", "BoltzTraP2, band interpolation and search for valleys (12 atoms, 11 bands, 585 irreducible k-points): 4 s on 4 vCPUs (AMD EPYC).", "Together these used 56 vCPU-minutes."]}}